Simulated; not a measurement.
{"formula": "BaCa2Si3O9", "space_group": "P-1", "property": "point defect", "of": {"defect": "Si vacancy", "site": ["Si", "2i", 0.3766, 0.4036, 0.7764]}, "method": {"name": "r²SCAN supercell at one k-point, searched from several starting structures in PBEsol, corrected for its size, and set against HSE06's band edges", "program": "VASP 6.6.1, with our DFT code for the band edges and the permittivity, and pydefect 0.10.1 for the correction"}, "notes": ["Each charge's spin was chosen at a k-point that splits degenerate levels, and in PBEsol unless another came close there, so a higher one may be the true one. Only the nearest neighbours are listed, so longer bonds may be left out.", "The remaining notes are on the crystal's structure and ground state.", "The gap in r²SCAN is typically 20 to 30% too narrow, by our tests."], "caution": "Some of these results are doubtful; see the notes after them.", "values": {"stable_charges": null, "transition_levels": null, "formation_energy_with_fermi_level_at_valence_band_top_eV": null, "formation_energy_with_fermi_level_in_mid_gap_eV": null}, "structure": {"cell": {"a": 6.693, "b": 6.759, "c": 9.622, "alpha": 88.28, "beta": 69.79, "gamma": 77.73}, "sites": [["Ba", "2i", 0.1691, 0.4515, 0.1514], ["Ca", "2i", 0.2261, 0.9379, 0.8277], ["Ca", "2i", 0.2749, 0.2208, 0.4891], ["Si", "2i", 0.2306, 0.7351, 0.4809], ["Si", "2i", 0.2917, 0.9413, 0.1951], ["Si", "2i", 0.3766, 0.4036, 0.7764], ["O", "2i", 0.0385, 0.6407, 0.5866], ["O", "2i", 0.138, 0.8618, 0.3548], ["O", "2i", 0.1534, 0.0087, 0.0892], ["O", "2i", 0.2275, 0.601, 0.8755], ["O", "2i", 0.2337, 0.2669, 0.7366], ["O", "2i", 0.337, 0.8729, 0.5557], ["O", "2i", 0.4001, 0.1134, 0.2328], ["O", "2i", 0.4252, 0.5454, 0.3722], ["O", "2i", 0.4826, 0.7298, 0.1242]], "relaxed_in": "r²SCAN", "starting_structure": "a measured one from the Crystallography Open Database"}, "ground_state": {"method": "r²SCAN", "program": "our DFT code", "energy_above_hull_meV_per_atom": 0, "magnetic_order": "none"}, "notes_on_the_results": {"notes": ["Charges from +4 to −4 were calculated, in a supercell of 90 atoms whose images lie 10.5 Å apart. There, at one mean-value k-point, away from Γ, VASP relaxed 69 defect structures with PBEsol, and then, with r²SCAN, the best at each charge that the defect held. A relaxation stops, often at its first step in the second functional, once it is predicted to gain under 4 meV more in the first or 8 meV in the second, and that gain is counted. One that runs out of steps may have up to 50 meV left. The size correction (after Kumagai and Oba) uses a static permittivity of 8.8 to 12.1 by axis. Of three sites it is on the one that is lowest at a charge of −4, by 0.10 and 0.19 eV in PBEsol. Its other charges were started only there, and on another site its levels may differ.", "The band edges are HSE06's, by our DFT code, 6.5 eV apart. Aligned by the mean electrostatic potential, HSE06's valence-band top lies 0.81 eV below r²SCAN's, and its conduction-band bottom 0.24 eV above r²SCAN's, whose gap is 5.47 eV with the supercell's settings. Unless it is said below, a deep level stays put while those edges move, so its depth changes by that edge's shift.", "The defect's levels aren't settled, since at a charge of +2 and −2 a run didn't finish or didn't settle.", "The study goes on without counting those runs of the defect, so none of the numbers below is settled. As the Fermi level rises through the gap, the defect's charge goes from +2 to +1, then 0, then −1, then −2, then −3, then −4. (+2/+1) lies 0.68 eV above the valence-band top and 5.83 eV below the conduction-band bottom. (+1/0) lies 1.32 eV above the valence-band top and 5.19 eV below the conduction-band bottom. (0/−1) lies 2.01 eV above the valence-band top and 4.50 eV below the conduction-band bottom. (−1/−2) lies 3.00 eV above the valence-band top and 3.51 eV below the conduction-band bottom. (−2/−3) lies 4.07 eV above the valence-band top and 2.44 eV below the conduction-band bottom. (−3/−4) lies 4.11 eV above the valence-band top and 2.40 eV below the conduction-band bottom.", "At a charge of −4, one O atom nearby moves 1.0 Å away from the site, and then has 1 Ca at 2.12 Å and 2 Ba at 2.40 to 2.44 Å, while one other O atom moves 0.5 Å away from the site. At a charge of −3, with one unpaired electron and 94% of the atoms' spin on two O, its 4 nearest O (at first 1.59 to 1.68 Å away) move by 0.3 to 0.5 Å outwards. At a charge of −2, its 4 nearest O (at first 1.59 to 1.68 Å away) move by up to 0.5 Å outwards and 0.2 Å inwards, and two O have formed a bond of 1.50 Å. At a charge of −1, with one unpaired electron and 94% of the atoms' spin on two O, one O atom nearby moves 1.2 Å, and then has 1 O at 1.35 Å. At a charge of 0, with two unpaired electrons and 69% of the atoms' spin on two O, one O atom nearby moves 1.4 Å, into the empty site, and then has 1 O at 1.31 Å.", "Formation energy, not settled: 3.11 eV with the Fermi level in mid-gap (2.61 eV at the valence-band top and −8.24 eV at the conduction-band bottom), under the conditions of growth that favour the defect most, with a chemical potential, counted from the element at 0 K, of −7.36 eV for Si, in equilibrium with O₂ gas at 1000 K and 1 bar, solid Ca₂SiO₄ from the Materials Project and solid Ba₃CaSi₂O₈ from Alexandria. Under the conditions that favour it least, it costs 7.36 eV more. Where the energy is below zero, the defect would form until it had moved the Fermi level.", "At a charge of −1 the defect can capture an electron from the conduction-band bottom, which frees 3.51 eV. Its luminescence isn't settled, since its levels aren't, so these numbers are only for information. The atoms then move, by 5.1 amu^½ Å in mass-weighted distance, and give 1.62 eV to phonons, so the emission peaks at 1.89 eV. Of that relaxation, 0.47 eV is the correction for the cell's size, mostly for the ions' polarisation beyond it. The motion and its forces are only those within the cell. By the forces that set off that motion, the phonons' mean energy is 79 meV, and so the Huang–Rhys factor is 20. That makes the band 0.84 eV wide at half its height in the cold, and 0.88 eV at 300 K. The two states' parabolas cross 0.55 eV up, which is the classical barrier to capture without light. Any error in HSE06's gap passes into these energies.", "At a charge of +2 and −2 at least one starting structure didn't settle, or rearranged the whole cell, and is left out. At a charge of −2 or above, the vacancy's holes can bond the anions around it in many ways. So further starting structures brought those anions together, or moved one towards the empty site. The most promising new structures, if any, were also relaxed in r²SCAN, and count where it finds them clearly lower. A still lower one isn't ruled out."], "on_the_method": {"known_error": "This sort of defect wasn't checked systematically, but donors' levels deeper than 0.1 eV were 0.4 eV from measured ones on average, and anion vacancies' 0.6 eV; formation energies were 0.5 eV off for Schottky and Frenkel pairs, nearly all in halides, and a like calculation of neutral oxygen vacancies was 0.8 eV off."}}, "run_times": {"this_property": ["Our DFT code, r²SCAN single point (30 atoms, 24 k-points): 13 s on 4 vCPUs (AMD EPYC).", "Our DFT code, HSE06 single point with band energies (30 atoms, 18 k-points, bands at 3 k-points): 3.0 min on 16 vCPUs (AMD EPYC).", "Our DFT code, r²SCAN single point with band energies (30 atoms, 60 k-points, bands at 4 k-points): 13 s on 16 vCPUs (AMD EPYC).", "Our DFT code, r²SCAN DFPT Γ-point phonons, permittivity and Born charges with their ground state (30 atoms, 24 k-points, further k-points of its own for the field's response): 80 s on 16 vCPUs (AMD EPYC).", "pydefect, finite-size charge corrections, 63 runs: 2 to 4 s each on 4 vCPUs, summing to 3.0 min.", "Its runs, timed or not, include those on the perfect crystal, and any on an element, but not those behind its hull of competing phases."]}}